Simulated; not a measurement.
{"formula": "Li6V2OF11", "space_group": "P1", "property": "refractive index and optical absorption", "method": {"name": "r²SCAN+U by independent particles, moved to HSE06's gap, without excitons, local fields, phonons or spin–orbit coupling", "program": "dft", "known_error": "We have no test on magnets, and in our tests on 54 other crystals with direct gaps over 1.2 eV, it missed the refractive index measured below the gap by 3% on average."}, "notes": ["In a magnet one shift for all transitions is crude, and those within an ion's own shell, which colour many such crystals, are missing.", "The onsets share the error of HSE06's gap. In our tests on seven magnetic oxides of Ti or V, HSE06's gap was 0.9 to 2.2 eV wider than the measured one.", "Coordinates of k are in the reciprocal axes of the conventional cell.", "The remaining notes are on the crystal's structure and ground state.", "In our tests on five chlorides and bromides, the gap in r²SCAN with a U was up to 1.5 eV too narrow. We have tested no fluoride, whose gap may be several eV too narrow.", "r²SCAN+U can choose the wrong magnetic order, or give one to a crystal that really has none."], "caution": "The crystal's structure or ground state is in some doubt; see the notes after the results.", "values": {"refractive_index_at_long_wavelengths": 1.61, "electronic_permittivity": 2.62, "refractive_index_at_589_nm": 1.68, "refractive_index_at_589_nm_by_polarisation": {"at 33° from b": 1.53, "at 5° from a": 1.54, "at 36° from c": 1.98}, "birefringence_at_long_wavelengths": 0.285, "birefringence_at_589_nm": 0.457, "abbe_number": 6.0, "onset_of_direct_absorption_at_1_per_μm_eV": 2.85, "onset_above_band_gap_eV": 0.01, "onset_of_direct_absorption_at_10_per_μm_eV": 2.87, "direct_absorption_at_589_nm_per_μm": 0, "efficiency_of_an_ideal_solar_cell_0.5_μm_thick_by_direct_absorption_percent": 4.5}, "structure": {"cell": {"a": 4.989, "b": 5.367, "c": 8.615, "alpha": 74.13, "beta": 89.45, "gamma": 62.81}, "sites": [["Li", "1a", 0, 0, 0], ["Li", "1a", 0.0826, 0.8461, 0.3588], ["Li", "1a", 0.3006, 0.4491, 0.7686], ["Li", "1a", 0.6055, 0.8412, 0.8812], ["Li", "1a", 0.766, 0.4642, 0.2809], ["Li", "1a", 0.8575, 0.3017, 0.6416], ["V", "1a", 0.315, 0.3626, 0.1315], ["V", "1a", 0.5492, 0.9249, 0.5254], ["O", "1a", 0.2848, 0.1593, 0.3116], ["F", "1a", 0.2737, 0.1651, 0.987], ["F", "1a", 0.2869, 0.1347, 0.6566], ["F", "1a", 0.3389, 0.6389, 0.9321], ["F", "1a", 0.3397, 0.6455, 0.2242], ["F", "1a", 0.3708, 0.668, 0.5599], ["F", "1a", 0.7261, 0.1471, 0.8196], ["F", "1a", 0.7554, 0.1632, 0.1605], ["F", "1a", 0.776, 0.14, 0.4771], ["F", "1a", 0.8336, 0.6581, 0.4179], ["F", "1a", 0.8381, 0.6463, 0.7231], ["F", "1a", 0.8869, 0.6337, 0.0802]], "relaxed_in": "r²SCAN+U (U = 1 eV on V)", "starting_structure": "a calculated one from the Materials Project"}, "ground_state": {"method": "r²SCAN+U", "program": "dft", "energy_above_hull_meV_per_atom": 11, "magnetic_order": "ferromagnetic", "kind_of_order_is_decided_in_this_method": false}, "notes_on_the_results": {"notes": ["Every transition is moved up by 1.25 eV, which makes the least direct gap 2.85 eV, as in HSE06. That is also its band gap, to within 0.02 eV.", "The transition across r²SCAN+U's least direct gap, at the zone-boundary point k = (0.5, 0, −0.5), is weak: its Kane energy 2|p|²/m is 0.08 eV, as a mean over polarisations. No transition at that point up to 3.0 eV higher has a mean Kane energy of 1 eV. But absorption is strong just above that gap, so the transition across the least direct gap doesn't describe the edge.", "Some polarisation reaches 1 per μm at 2.85 eV, but from 3.55 to 5.00 eV none does, and only at 5.83 eV do they all. The first polarisation lies at 35° from c and the last at 30° from b, 77° apart. In between, the strongest absorption falls back to 0.00 per μm, at 3.79 eV.", "Up to 10 eV, the mean ε₂, smoothed by 0.1 eV, has 6 peaks, of which the lowest in energy and the most prominent are 2.8 at 3.0 eV, 1.1 at 5.9 eV, 1.5 at 7.0 eV and 2.2 at 9.7 eV.", "The mean indices, the absorption, its onsets and the efficiency are from n and k averaged over the three principal polarisations, whose permittivities are the eigenvalues of the complex tensor. The electronic permittivity is the mean of those eigenvalues in the static limit, and so needn't be the mean index squared.", "Sunlight (AM1.5G) offers 2.8 mA/cm² above the band gap of 2.84 eV, of which a film 500 nm thick on a mirror, with no reflection at its front, absorbs 1.9. With only the radiative loss of a perfect absorber with that gap, a film's efficiency would be 4.5%.", "At photon energies where a polarisation has a negative ε₁ and an ε₂ under 0.05, it reflects light and hardly absorbs it, so its k counts as zero in the absorption, the onsets and the efficiency. That holds for a uniform film, and for these smeared lines, which have no far tails. Lines with tails could absorb much of that light, and so could a film of very fine grains, unless all three ε₁ are negative. Counting that k would raise the efficiency from 4.5 to 5.1%.", "The remaining notes are on the crystal's structure and ground state.", "The magnetic order is undecided, since the lowest states are too close to rank with confidence."]}, "run_times": {"this_property": ["HSE06 single point with band energies (20 atoms, 48 k-points, bands at 4 k-points, spin-polarised): 58 s on 16 vCPUs (AMD EPYC).", "r²SCAN+U single point with independent-particle optics (20 atoms, 256 k-points, 124 bands, k·p interpolation between the k-points, spin-polarised): 69 s on 16 vCPUs (AMD EPYC).", "r²SCAN+U single point with independent-particle optics (20 atoms, 256 k-points, 1 k-point for the optics, 37 empty bands, spin-polarised): 3.3 min on 16 vCPUs (Intel Xeon).", "Together these used 86 vCPU-minutes."]}}